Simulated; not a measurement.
{"series": "Core levels after adsorption of the monoaminosilanes on bare CoSi₂(111), ending in a Si–Co–Si trilayer", "what_changes": "the amino group", "about": "These values are gathered from the members' own records, and the series may have further members that aren't given here. A pair of members is compared in the methods that have both. The methods disagree on it if two put it in opposite orders, each by more than any stated margin, and it's otherwise too close to tell if one is within that margin. Signs are counted likewise. A percentage is null where the mean size is within the margin. Agreement between methods doesn't show that they're right.", "quantities": [{"quantity": "Si 2p3/2 binding energy from the Fermi level, in eV", "methods_and_checks": ["Plane-wave PAW DFT in VASP 6.6.1, as the difference of total energies with and without a core hole, corrected on a surface for the hole's periodic images. Each functional takes the same structure, which r²SCAN+rVV10 in our DFT code relaxed, mostly from a learned potential's proposal. Each element's binding energies are tied to one measured line, so the functionals' agreement on their size shows little, and it's their changes between members that test them. The runs have a frozen core, and on our test molecules r²SCAN's 2p shifts of Al, Si, P and S were on average 6 to 7% larger than all-electron PySCF's, by up to 0.6 eV, and some metals' were off by as large a share or more. A small shift whose initial- and final-state parts nearly cancel can be off by a larger one. A member with unlike atoms of an element gives the sort that its note names. Unless the quantity names an element, that atom can be of another element from one member to the next, as the one that binds comes first. Outside metals each face has its own zero, its vacuum level, so a change of binding energy between faces includes that of their potentials, and spectra wouldn't show it as it stands. Members can differ in their site and coverage, and their own records have the known errors."], "members": [{"member": "SiH3(NMe2)", "note": "2p3/2 of Si in SiH3(NMe2), bonded to 3 H and N; its sort is unchecked against measurements", "r²SCAN": 101.28, "RPBE": 101.28, "PBEsol": 101.2}, {"member": "SiH3(NEt2)", "note": "2p3/2 of Si in SiH3(NEt2), bonded to 3 H and N; its sort is unchecked against measurements", "r²SCAN": 101.16, "RPBE": 101.18, "PBEsol": 101.1}, {"member": "SiH3(NSi2H6)", "note": "2p3/2 of Si in SiH3(NSi2H6), bonded to 3 H and N; its sort is unchecked against measurements", "r²SCAN": 101.16, "RPBE": 101.14, "PBEsol": 101.06}], "agreement": {"margin": 0.1, "all methods": {"on_each_member's_sign": {"agree": 3, "disagree": 0}, "on_each_pair's_order": {"agree": 1, "disagree": 0, "too_close_to_tell": 2}}, "RPBE against r²SCAN": {"on_each_member's_sign": {"agree": 3, "disagree": 0}, "on_each_pair's_order": {"agree": 1, "disagree": 0, "too_close_to_tell": 2}, "mean_difference": 0.0, "mean_absolute_difference_as_percent_of_the_mean_size": 0.0, "mean_absolute_difference_in_changes_between_members_as_percent_of_their_mean_size": null}, "PBEsol against r²SCAN": {"on_each_member's_sign": {"agree": 3, "disagree": 0}, "on_each_pair's_order": {"agree": 1, "disagree": 0, "too_close_to_tell": 2}, "mean_difference": -0.08, "mean_absolute_difference_as_percent_of_the_mean_size": 0.1, "mean_absolute_difference_in_changes_between_members_as_percent_of_their_mean_size": null}}}, {"quantity": "shift of the named atom's line from the free molecule's, in eV", "methods_and_checks": ["Plane-wave PAW DFT in VASP 6.6.1, as the difference of total energies with and without a core hole, corrected on a surface for the hole's periodic images. Each functional takes the same structure, which r²SCAN+rVV10 in our DFT code relaxed, mostly from a learned potential's proposal. Each element's binding energies are tied to one measured line, so the functionals' agreement on their size shows little, and it's their changes between members that test them. The runs have a frozen core, and on our test molecules r²SCAN's 2p shifts of Al, Si, P and S were on average 6 to 7% larger than all-electron PySCF's, by up to 0.6 eV, and some metals' were off by as large a share or more. A small shift whose initial- and final-state parts nearly cancel can be off by a larger one. A member with unlike atoms of an element gives the sort that its note names. Unless the quantity names an element, that atom can be of another element from one member to the next, as the one that binds comes first. Outside metals each face has its own zero, its vacuum level, so a change of binding energy between faces includes that of their potentials, and spectra wouldn't show it as it stands. Members can differ in their site and coverage, and their own records have the known errors."], "members": [{"member": "SiH3(NMe2)", "note": "2p3/2 of Si in SiH3(NMe2), bonded to 3 H and N; counted from free SiH3(NMe2)'s Si bonded to 3 H and N; its sort is unchecked against measurements", "r²SCAN": -0.14, "RPBE": -0.32, "PBEsol": -0.28}, {"member": "SiH3(NEt2)", "note": "2p3/2 of Si in SiH3(NEt2), bonded to 3 H and N; counted from free SiH3(NEt2)'s Si bonded to 3 H and N; its sort is unchecked against measurements", "r²SCAN": -0.1, "RPBE": -0.26, "PBEsol": -0.21}, {"member": "SiH3(NSi2H6)", "note": "2p3/2 of Si in SiH3(NSi2H6), bonded to 3 H and N; counted from free SiH3(NSi2H6)'s Si bonded to 3 H and N; its sort is unchecked against measurements", "r²SCAN": -0.71, "RPBE": -0.89, "PBEsol": -0.85}], "agreement": {"margin": 0.1, "all methods": {"on_each_member's_sign": {"agree": 2, "disagree": 0, "too_close_to_tell": 1}, "on_each_pair's_order": {"agree": 2, "disagree": 0, "too_close_to_tell": 1}}, "RPBE against r²SCAN": {"on_each_member's_sign": {"agree": 2, "disagree": 0, "too_close_to_tell": 1}, "on_each_pair's_order": {"agree": 2, "disagree": 0, "too_close_to_tell": 1}, "mean_difference": -0.173, "mean_absolute_difference_as_percent_of_the_mean_size": 54.7, "mean_absolute_difference_in_changes_between_members_as_percent_of_their_mean_size": 3.3}, "PBEsol against r²SCAN": {"on_each_member's_sign": {"agree": 2, "disagree": 0, "too_close_to_tell": 1}, "on_each_pair's_order": {"agree": 2, "disagree": 0, "too_close_to_tell": 1}, "mean_difference": -0.13, "mean_absolute_difference_as_percent_of_the_mean_size": 41.1, "mean_absolute_difference_in_changes_between_members_as_percent_of_their_mean_size": 4.9}}}, {"quantity": "N 1s binding energy from the Fermi level, in eV", "methods_and_checks": ["Plane-wave PAW DFT in VASP 6.6.1, as the difference of total energies with and without a core hole, corrected on a surface for the hole's periodic images. Each functional takes the same structure, which r²SCAN+rVV10 in our DFT code relaxed, mostly from a learned potential's proposal. Each element's binding energies are tied to one measured line, so the functionals' agreement on their size shows little, and it's their changes between members that test them. The runs have a frozen core, and on our test molecules r²SCAN's 2p shifts of Al, Si, P and S were on average 6 to 7% larger than all-electron PySCF's, by up to 0.6 eV, and some metals' were off by as large a share or more. A small shift whose initial- and final-state parts nearly cancel can be off by a larger one. A member with unlike atoms of an element gives the sort that its note names. Unless the quantity names an element, that atom can be of another element from one member to the next, as the one that binds comes first. Outside metals each face has its own zero, its vacuum level, so a change of binding energy between faces includes that of their potentials, and spectra wouldn't show it as it stands. Members can differ in their site and coverage, and their own records have the known errors."], "members": [{"member": "SiH3(NMe2)", "note": "1s of N in SiH3(NMe2), bonded to 2 C and Si, and to Si of the surface; its sort is unchecked against measurements", "r²SCAN": 399.88, "RPBE": 399.9, "PBEsol": 400.01}, {"member": "SiH3(NEt2)", "note": "1s of N in SiH3(NEt2), bonded to 2 C and Si, and to Si of the surface; its sort is unchecked against measurements", "r²SCAN": 399.5, "RPBE": 399.53, "PBEsol": 399.65}, {"member": "SiH3(NSi2H6)", "note": "1s of N in SiH3(NSi2H6), bonded to 3 Si, and to Si of the surface; its sort is unchecked against measurements", "r²SCAN": 398.65, "RPBE": 398.62, "PBEsol": 398.74}], "agreement": {"margin": 0.1, "all methods": {"on_each_member's_sign": {"agree": 3, "disagree": 0}, "on_each_pair's_order": {"agree": 3, "disagree": 0}}, "RPBE against r²SCAN": {"on_each_member's_sign": {"agree": 3, "disagree": 0}, "on_each_pair's_order": {"agree": 3, "disagree": 0}, "mean_difference": 0.00667, "mean_absolute_difference_as_percent_of_the_mean_size": 0.0, "mean_absolute_difference_in_changes_between_members_as_percent_of_their_mean_size": 4.9}, "PBEsol against r²SCAN": {"on_each_member's_sign": {"agree": 3, "disagree": 0}, "on_each_pair's_order": {"agree": 3, "disagree": 0}, "mean_difference": 0.123, "mean_absolute_difference_as_percent_of_the_mean_size": 0.0, "mean_absolute_difference_in_changes_between_members_as_percent_of_their_mean_size": 4.9}}}, {"quantity": "C 1s binding energy from the Fermi level, in eV", "methods_and_checks": ["Plane-wave PAW DFT in VASP 6.6.1, as the difference of total energies with and without a core hole, corrected on a surface for the hole's periodic images. Each functional takes the same structure, which r²SCAN+rVV10 in our DFT code relaxed, mostly from a learned potential's proposal. Each element's binding energies are tied to one measured line, so the functionals' agreement on their size shows little, and it's their changes between members that test them. The runs have a frozen core, and on our test molecules r²SCAN's 2p shifts of Al, Si, P and S were on average 6 to 7% larger than all-electron PySCF's, by up to 0.6 eV, and some metals' were off by as large a share or more. A small shift whose initial- and final-state parts nearly cancel can be off by a larger one. A member with unlike atoms of an element gives the sort that its note names. Unless the quantity names an element, that atom can be of another element from one member to the next, as the one that binds comes first. Outside metals each face has its own zero, its vacuum level, so a change of binding energy between faces includes that of their potentials, and spectra wouldn't show it as it stands. Members can differ in their site and coverage, and their own records have the known errors."], "members": [{"member": "SiH3(NMe2)", "note": "1s of C in SiH3(NMe2), bonded to 3 H and N; its sort is unchecked against measurements", "r²SCAN": 285.77, "RPBE": 285.78, "PBEsol": 285.74}, {"member": "SiH3(NEt2)", "note": "1s of C in SiH3(NEt2), bonded to 2 H, N and C; its sort is unchecked against measurements", "r²SCAN": 285.66, "RPBE": 285.68, "PBEsol": 285.68}], "agreement": {"margin": 0.1, "all methods": {"on_each_member's_sign": {"agree": 2, "disagree": 0}, "on_each_pair's_order": {"agree": 0, "disagree": 0, "too_close_to_tell": 1}}, "RPBE against r²SCAN": {"on_each_member's_sign": {"agree": 2, "disagree": 0}, "on_each_pair's_order": {"agree": 0, "disagree": 0, "too_close_to_tell": 1}, "mean_difference": 0.015, "mean_absolute_difference_as_percent_of_the_mean_size": 0.0, "mean_absolute_difference_in_changes_between_members_as_percent_of_their_mean_size": 9.1}, "PBEsol against r²SCAN": {"on_each_member's_sign": {"agree": 2, "disagree": 0}, "on_each_pair's_order": {"agree": 0, "disagree": 0, "too_close_to_tell": 1}, "mean_difference": -0.005, "mean_absolute_difference_as_percent_of_the_mean_size": 0.0, "mean_absolute_difference_in_changes_between_members_as_percent_of_their_mean_size": 45.5}}}, {"quantity": "shift from the substrate's own line, of a surface atom that the species has changed, in eV", "methods_and_checks": ["Plane-wave PAW DFT in VASP 6.6.1, as the difference of total energies with and without a core hole, corrected on a surface for the hole's periodic images. Each functional takes the same structure, which r²SCAN+rVV10 in our DFT code relaxed, mostly from a learned potential's proposal. Each element's binding energies are tied to one measured line, so the functionals' agreement on their size shows little, and it's their changes between members that test them. The runs have a frozen core, and on our test molecules r²SCAN's 2p shifts of Al, Si, P and S were on average 6 to 7% larger than all-electron PySCF's, by up to 0.6 eV, and some metals' were off by as large a share or more. A small shift whose initial- and final-state parts nearly cancel can be off by a larger one. A member with unlike atoms of an element gives the sort that its note names. Unless the quantity names an element, that atom can be of another element from one member to the next, as the one that binds comes first. Outside metals each face has its own zero, its vacuum level, so a change of binding energy between faces includes that of their potentials, and spectra wouldn't show it as it stands. Members can differ in their site and coverage, and their own records have the known errors."], "members": [{"member": "SiH3(NMe2)", "note": "2p3/2 of surface Si bonded to 3 Co, and to N of the species; its sort is unchecked against measurements", "r²SCAN": 0.0, "RPBE": -0.01, "PBEsol": 0.01}, {"member": "SiH3(NEt2)", "note": "2p3/2 of surface Si bonded to 3 Co, and to N of the species; its sort is unchecked against measurements", "r²SCAN": -0.06, "RPBE": -0.06, "PBEsol": -0.04}, {"member": "SiH3(NSi2H6)", "note": "2p3/2 of surface Si bonded to 3 Co, and to N of the species; its sort is unchecked against measurements", "r²SCAN": 0.03, "RPBE": 0.02, "PBEsol": 0.04}], "agreement": {"margin": 0.1, "all methods": {"on_each_member's_sign": {"agree": 0, "disagree": 0, "too_close_to_tell": 3}, "on_each_pair's_order": {"agree": 0, "disagree": 0, "too_close_to_tell": 3}}, "RPBE against r²SCAN": {"on_each_member's_sign": {"agree": 0, "disagree": 0, "too_close_to_tell": 3}, "on_each_pair's_order": {"agree": 0, "disagree": 0, "too_close_to_tell": 3}, "mean_difference": -0.00667, "mean_absolute_difference_as_percent_of_the_mean_size": null, "mean_absolute_difference_in_changes_between_members_as_percent_of_their_mean_size": null}, "PBEsol against r²SCAN": {"on_each_member's_sign": {"agree": 0, "disagree": 0, "too_close_to_tell": 3}, "on_each_pair's_order": {"agree": 0, "disagree": 0, "too_close_to_tell": 3}, "mean_difference": 0.0133, "mean_absolute_difference_as_percent_of_the_mean_size": null, "mean_absolute_difference_in_changes_between_members_as_percent_of_their_mean_size": null}}}]}